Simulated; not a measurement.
{"formula": "Ga2Al2Sb2O9", "space_group": "Pbam", "property": "lattice thermal conductivity", "of": {"temperature_K": 600}, "method": {"name": "the phonons' Boltzmann equation with three-phonon, four-phonon and isotope scattering, and wave-like tunnelling between branches, on forces from r²SCAN", "program": "The DFT code, and phono3py 4.13, with our own scripts for the force constants, the four-phonon rates and the isotopes' scattering", "known_error": "In our test of r²SCAN near 300 K on 7 crystals with such strongly damped phonons, it was typically a factor of 1.4 from the measured value, and mostly too low. Our first tests had four-phonon rates from the quartic constants alone. With this record's method, on r²SCAN's or r²SCAN+rVV10's forces from the DFT code, 68 crystals' conductivities near 300 K lay a median of 12% above their measured values, and missed them by a factor of 1.3 on average. Most of those have no molecular ion."}, "notes": ["The crystal is taken as perfectly ordered, and any mixing of its elements on one kind of site, as in a solid solution, would usually lower the conductivity, and greatly if their masses differ widely.", "The conductivity is a mean over directions, for the perfect lattice as it is at 0 K, whether or not that survives to this temperature.", "The force constants were fitted to the forces in 48 randomly displaced supercells, with Born charges found by perturbation theory with r²SCAN.", "The strongest bonds set the cubic forces' share, which says little of a loosely held atom.", "The carriers' medians are weighted by the heat that each mode carries, and that of the free path needn't be the product of the other two. These medians follow whichever modes still carry the heat, so more scattering can raise them.", "Branches are counted from the lowest at each wavevector.", "The phonons' mesh has 175 wavevectors, and a listed mode's share of the heat is that of all its equivalent wavevectors together. The modes nearest Γ also stand for the longer waves that the mesh misses, so their shares, and those of the lowest frequencies, depend on the mesh. The four-phonon rates are sampled at random, so the lifetime and share of a mode that is scattered mostly that way can be far off.", "Tunnelling between branches is in the conductivity, and is left out of the shares of the heat and of the medians.", "An element's sites are numbered in the order in which the structure lists them.", "Wavevectors q are in the reciprocal axes of the conventional cell.", "The values leave out spin–orbit coupling.", "The remaining notes are on the crystal's structure and ground state.", "The gap in r²SCAN is typically 20 to 30% too narrow, by our tests."], "caution": "Some of these results are doubtful; see the notes after them.", "values": {"conductivity_W_per_m_K": 2.6, "conductivity_by_axis_W_per_m_K": null, "isotopically_pure_conductivity_W_per_m_K": 2.6, "conductivity_in_100_nm_grains_W_per_m_K": 2.1, "frequency_below_which_heat_is_carried_in_100_nm_grains_cm-1": {"50%": 100, "90%": 487}, "percent_of_heat_by_the_lowest_three_branches_in_100_nm_grains": 46, "lattice_thermal_diffusivity_mm2_per_s": 0.82, "isochoric_heat_capacity_MJ_per_m3_K": 3.11, "heat_carriers": {"median_free_path_nm": 13, "median_speed_km_per_s": 3.1, "median_lifetime_ps": 3.8, "percent_of_heat_capacity_that_carries_half_the_heat": 0.49}, "frequency_below_which_heat_is_carried_cm-1": {"50%": 59, "90%": 439}, "percent_of_heat_by_frequency_cm-1": {"0 to 100": 61, "100 to 200": 8, "200 to 300": 8, "300 to 400": 9, "400 to 500": 6, "500 to 600": 3, "over 600": 4}, "percent_of_heat_by_branch": {"1": 30, "2": 22, "3": 6, "4": 1, "5": 1, "6": 1, "7 to 90": 39}, "modes_that_carry_the_most_heat": [{"branch": 2, "at": "q = (0, 0, 1/7)", "equivalent_wavevectors": 2, "frequency_cm-1": 32, "speed_km_per_s": 3.8, "lifetime_ps": 37, "percent_of_heat": 6.7}, {"branch": 1, "at": "q = (0, 1/5, 0)", "equivalent_wavevectors": 2, "frequency_cm-1": 33, "speed_km_per_s": 3.8, "lifetime_ps": 34, "percent_of_heat": 6.1}, {"branch": 1, "at": "q = (0, 0, 1/7)", "equivalent_wavevectors": 2, "frequency_cm-1": 28, "speed_km_per_s": 3.3, "lifetime_ps": 36, "percent_of_heat": 4.9}, {"branch": 1, "at": "q = (1/5, 1/5, 0)", "equivalent_wavevectors": 4, "frequency_cm-1": 34, "speed_km_per_s": 2.7, "lifetime_ps": 24, "percent_of_heat": 3.9}, {"branch": 1, "at": "q = (1/5, 0, 0)", "equivalent_wavevectors": 2, "frequency_cm-1": 28, "speed_km_per_s": 3.2, "lifetime_ps": 25, "percent_of_heat": 3.3}, {"branch": 1, "at": "q = (1/5, 1/5, 1/7)", "equivalent_wavevectors": 8, "frequency_cm-1": 45, "speed_km_per_s": 3.0, "lifetime_ps": 8.8, "percent_of_heat": 3.1}, {"branch": 2, "at": "q = (1/5, 0, 0)", "equivalent_wavevectors": 2, "frequency_cm-1": 34, "speed_km_per_s": 3.9, "lifetime_ps": 15, "percent_of_heat": 2.9}, {"branch": 2, "at": "q = (0, 1/5, 0)", "equivalent_wavevectors": 2, "frequency_cm-1": 34, "speed_km_per_s": 3.9, "lifetime_ps": 12, "percent_of_heat": 2.3}], "heat_capacity_weighted_anharmonic_linewidth_percent_of_frequency": 5.5, "that_linewidth_without_four_phonon_scattering_percent": 3.3, "cubic_forces_at_classical_thermal_displacements_percent_of_harmonic": 19, "four_phonon_percent_of_heat_carrying_phonons_scattering": 23, "tunnelling_percent_of_conductivity": 26}, "structure": {"cell": {"a": 7.917, "b": 8.019, "c": 5.738}, "sites": [["Ga", "4g", 0.155, 0.3372, 0], ["Al", "4e", 0, 0, 0.2419], ["Sb", "4h", 0.1801, 0.6673, 0.5], ["O", "2c", 0, 0.5, 0], ["O", "4g", 0.1234, 0.904, 0], ["O", "4h", 0.1365, 0.919, 0.5], ["O", "8i", 0.1399, 0.1956, 0.2581]], "relaxed_in": "r²SCAN", "starting_structure": "a guess, made by putting other elements into another crystal's structure, and relaxing or resizing it with learned potentials"}, "ground_state": {"method": "r²SCAN", "program": "dft", "energy_above_hull_meV_per_atom": 0, "magnetic_order": "none"}, "notes_on_the_results": {"notes": ["The isotopes' scattering is by Tamura's formula, with each atom's density of modes from our own sum over 11,111 wavevectors, in place of phono3py's widths.", "The four-phonon rates are our own sum of the golden rule. Beside the quartic constants, their amplitude has the cubic ones in second order, which cancel much of the quartic term where stiff bonds swing.", "Resonances, which the three-phonon rates already count, are subtracted from the four-phonon ones, and a rate that then falls below zero is set to zero.", "The values by direction aren't settled, since the mesh of phonons is too coarse for them.", "The mean conductivity may not be converged, since in the relaxation-time approximation it changes by 15% between a coarser mesh of phonons and this one.", "The conductivity would be 42% higher without four-phonon scattering, and unchanged in the relaxation-time approximation.", "Our own correction for the longest sound waves, which phono3py's mesh samples poorly, gives 14% of the conductivity.", "The grains' walls are taken to scatter every phonon. The conductivity in grains includes 0.66 W/(m K) of tunnelling, which was calculated again with the walls' scattering added to the modes' widths.", "Tunnelling isn't calculated again for the mean values without four-phonon scattering and with one isotope of each element, but is held at 0.66 W/(m K).", "By the fitted force constants, the lowest optical mode at Γ is 81 cm⁻¹, moving the atoms mostly along c, with 54% of its kinetic energy on O (48% on O1), 31% on Sb and 14% on Ga; and the lowest mode of the waves that double the cell, at q = (1/2, 0, 0), is 62 cm⁻¹, moving the atoms mostly along c, with 45% of its kinetic energy on Sb, 29% on O (15% on O1) and 21% on Ga. A mode can be low because its atoms are heavy, so these shares needn't show which atom is held most loosely.", "At 600 K its phonons are strongly damped. Heat then also shifts their frequencies, which is left out, and can change the value by a third or more.", "A separate calculation of its harmonic spectrum, by frozen waves, found no imaginary mode at its own wavevectors."]}, "run_times": {"this_property": ["Drawing of randomly displaced supercells: 2 s on 4 vCPUs (AMD EPYC).", "r²SCAN single point, 52 runs: from 10 s (90 atoms, 4 k-points) to 55 s (150 atoms, 2×2×2 k-mesh) on 16 vCPUs (AMD EPYC), summing to 17 min.", "r²SCAN DFPT permittivity and Born charges with their ground state (30 atoms, 24 k-points, further k-points of its own for the field's response): 19 s on 16 vCPUs (AMD EPYC).", "phono3py and our own script, phonon Boltzmann transport with three-phonon scattering and randomly sampled four-phonon processes, after a fit of force constants to given forces (30 atoms, 175 three-phonon q-points): 13 min on 16 vCPUs (AMD EPYC).", "Together these used 8.0 vCPU-hours."]}}